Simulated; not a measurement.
{"subject": "A step of wet etching: the Ge–Si bond of Ge(OH)₃–SiH₃, attacked in water by H₂O₂ with HF, as an oxidant, with 3 further water molecules", "context": "The cluster is a free molecule that stands for one site of SiGe, with no lattice to hold it. The etchant is met in mixtures of HF and H₂O₂. Clusters and etchants are crossed systematically, so this needn't be a workable etch, and one step's rate isn't a film's etch rate.", "cluster_smiles": "[OH][Ge:1]([OH])([OH])[SiH3:2]", "etchant_smiles": "[OH:3][OH:4].F", "numbered_atoms": "1 is the centre, 2 leaves it, and 3 or an atom like it attacks, and parts from 4. Protons on N, O, S and halogens are free to move, so the names are of the starting forms.", "total_charge": 0, "method": {"search": "A learned potential (OrbMol-v2), with a correction for the solvent that we fitted to DFT, searched at random for the complexes, intermediates and saddles, with protons passing directly or by way of the other molecules. It kept only paths on which the named etchant breaks the named bond, though a water may bind the centre too, and which leave the cluster's other bonds whole. So an attack by another of the molecules, on another bond or on a capping group may be faster. Most of that search ran on a quicker network that we taught to copy the potential, which then refined the lowest. A further search sought only a 1,2-shift, in which the oxidant's O binds one end of the bond, and the other end moves on to it as the oxidant splits. All structures are closed shells, so no path by way of radicals, or of the solid's own electrons and holes, was searched.", "structures_and_vibrations": "B3LYP-D4 in PySCF, in a C-PCM continuum of water with SMD's radii (but at least 2 Å for metals), then converged the lowest candidates, followed each saddle downhill to both its ends by relaxations in short steps, and gave the vibrations, by differences of its forces. Its basis is def2-SVP on H to F, and def2-TZVP on heavier atoms without the main groups' f functions, with diffuse functions on N, chalcogens and halogens. Every structure, vibration and energy here is from DFT or beyond. ", "energies": "Final energies are single points by PySCF, in the def2-TZVPD basis with density fitting, in SMD's continuum of water at 25 °C, with SMD18's radii for Br and I and at least 2 Å for each metal. Elements past Kr have def2's scalar-relativistic core potentials, and there is no other relativity, no spin–orbit coupling and no counterpoise correction. The second continuum is C-PCM, with 1.2 times the van der Waals radii (1.32 Å for H, and at least 2.4 Å for metals) and no surface tensions. The values in a vacuum are on the same structures. There most ions with two or more negative charges don't bind their last electrons, which only the basis holds in. CCSD(T) is a composite estimate of its basis limit in a vacuum, with ωB97M-V's solvation energy added: Hartree–Fock in quadruple zeta, MP2's correlation extrapolated from triple and quadruple zeta (both by PySCF), and Psi4's DLPNO-CCSD(T) less its local MP2 in triple zeta, with its normal cut-offs, but for a tight one on pairs and looser ones on triples. The bases are jun-cc-pV(n+d)Z for H, B to F and Al to Cl, cc-pwCVnZ for the d block, and aug-cc-pwCVnZ less its highest diffuse shell for the heavier p block, with core potentials from Cu on. The d block's outer cores and the heavier p block's d shells are correlated, and other cores are frozen. On 14 small reactions of ours, the local approximation was 0.014 eV (0.6% of their mean size) from canonical CCSD(T) on average, and at most 0.04 eV (3%), and bound every complex a little too weakly.", "charges_and_bond_orders": "Charges, Wiberg's bond orders (both in intrinsic atomic orbitals) and frontier levels are ωB97M-V's in SMD. Atoms are numbered by their lines in that point's own structure, and angles are in degrees.", "free_energies": "A free energy adds to each method's energy the zero-point and thermal terms of a rigid rotor and harmonic oscillator, with Grimme's free-rotor entropy for soft modes, at 1 mol/L. Each state is the lowest arrangement that was found for it, with no symmetry number or entropy of conformers, so values are for one bond. Changes of conformer and of hydrogen bonds, the moves of protons away from an intermediate's centre or within the reactants' and products' complexes, and a metal's uptake of water are all taken to be fast.", "barriers_and_rates": "The barrier is the largest rise in free energy along the path, from the separate reactants, their complex, or any intermediate that is reached before that rise's top. B3LYP-D4, with estimated thermal terms, judges which minima off the path are so reached. But where such a minimum seemed deep enough to raise the barrier, and its way in lay within about 30 kJ/mol of that top, ωB97M-V at 25 °C settles it for all methods. Every method's barrier is along the path that is lowest by ωB97M-V, which needn't be its own lowest. Rates are Eyring's, with no tunnelling or recrossing. The continuum is that of pure water at 25 °C at every temperature, which is a rough stand-in for a hot or concentrated bath, and its own entropy is counted in the energy. Bringing molecules together costs a gas's entropy here, so a barrier from the separate reactants probably grows too fast with temperature, by roughly 15 kJ/mol in 100 K, and these rates give no reliable activation energy."}, "known_errors": "These calculations missed their check against measurements, in every method. On 31 measured rates of molecules in water, ωB97M-V's barriers are 13 kJ/mol (17%) off on average, which is over a hundredfold in rate. It orders 49 of 53 clearly different pairs of molecules' rates rightly, but its differences are about as far off as the measured ones are large. Against 19 etch rates of Si, Ge and their compounds, each taken as one site's barrier, it's 27 kJ/mol (30%) off, and orders only 16 of 21 clear pairs rightly, so it doesn't predict selectivities. Its 22 activation energies are 30 kJ/mol (51%) too low on average. No molecule tested an oxidation, fluoride's attack on Si, or any bond of Si or Ge but Si–O, and nothing tested HfO₂, ZrO₂, a low-k film or any III–V compound but AlN. For bonds of Ge, ωB97M-V rightly makes SiGe slower than Si in TMAH, but with a barrier 40 kJ/mol (46%) too high. That of Ge in H₂O₂ is 57 (83%) too high, which wrongly makes it slower than Si there, though it really etches far faster. In our oxidations by peroxides, ωB97M-V is on average 14 kJ/mol (about 12% of the barrier) above CCSD(T) at 100 highest saddles whose O–O is over 1.7 Å, by up to 49, but on average level with it at 292 shorter ones. So a barrier with a long O–O is probably too high, and its choice between two mechanisms with unlike O–O lengths is unreliable. The products' complex is the lowest oxidised form that was found, which may lie further steps beyond the last saddle. In our own tests, three new searches in place of the one, with an earlier and less thorough way of following them up, moved 102 barriers by 4 kJ/mol (6%) on average, 13 of them by over 10, and by at most 26. Converging and vibrating the structures again in a triple-zeta basis on every atom moved 21 smaller cases' barriers by 1.2 kJ/mol (1.4%) on average, and by at most 4. The forces leave out the grid's response. Adding it, on a finer grid, moved 34 structures' free energies by 0.3 kJ/mol on average (0.4% of a typical barrier), and by at most 3.", "separate_reactants": {"about": "The zero of every level is the cluster alone at 1 mol/L, and the etchant together with its waters at 1 mol/L, each in the continuum. That leaves out the coming together of HF and H₂O₂ from a dilute bath, whose free energy is +10 kJ/mol by ωB97M-V at 1 mol/L, from three waters round each.", "cluster": {"centre": "Ge2", "centre's_charge": 1.35, "centre's_neighbours": [{"atoms": "Ge2–Si5", "group": "SiH₃, which leaves", "length_ang": 2.4, "bond_order": 0.9, "charge": 0.41}, {"atoms": "Ge2–O1", "group": "OH", "length_ang": 1.802, "bond_order": 0.75, "charge": -0.89, "hydrogen_bonds_accepted": 0, "angle_from_the_leaving_atom": 115}, {"atoms": "Ge2–O3", "group": "OH", "length_ang": 1.795, "bond_order": 0.76, "charge": -0.88, "hydrogen_bonds_accepted": 0, "angle_from_the_leaving_atom": 117}, {"atoms": "Ge2–O4", "group": "OH", "length_ang": 1.808, "bond_order": 0.73, "charge": -0.89, "hydrogen_bonds_accepted": 0, "angle_from_the_leaving_atom": 114}], "highest_filled_eV": -10.209, "lowest_empty_eV": 0.716}, "etchant_with_its_waters": {"molecules": "H₂O₂ + HF + 3 H₂O", "highest_filled_eV": -10.851}}, "mechanism": "oxidation in several steps", "lowest_path_found": [{"point": "the reactants' complex", "molecules": "GeSiH₆O₃ + H₂O₂ + HF + 3 H₂O", "free_energy_at_25_C_kJ_per_mol": {"ωB97M-V": 15.0, "PBE0-D3(BJ)": 8.4, "r²SCAN-D4": 9.8, "LC-ωPBE-D3(BJ)": 14.1, "ωB97M-V in C-PCM": 9.6}, "energy_without_thermal_terms_by_ωB97M-V_kJ_per_mol": -39.6, "centre": "Ge2", "centre's_charge": 1.33, "centre's_neighbours": [{"atoms": "Ge2–Si5", "group": "SiH₃, which leaves", "length_ang": 2.396, "bond_order": 0.91, "charge": 0.44}, {"atoms": "Ge2–O1", "group": "OH", "length_ang": 1.82, "bond_order": 0.7, "charge": -0.81, "hydrogen_bonds_accepted": 1, "angle_from_the_leaving_atom": 110}, {"atoms": "Ge2–O3", "group": "OH", "length_ang": 1.801, "bond_order": 0.76, "charge": -0.82, "hydrogen_bonds_accepted": 1, "angle_from_the_leaving_atom": 117}, {"atoms": "Ge2–O4", "group": "OH", "length_ang": 1.794, "bond_order": 0.76, "charge": -0.85, "hydrogen_bonds_accepted": 1, "angle_from_the_leaving_atom": 116}]}, {"point": "saddle 1", "what": "Between the two ends of its descents, Si5–F8 forms, H18 moves from F8 to O6 and H26 moves from O6 to O11.", "unstable_mode_per_cm": "259i", "that_mode_mostly_changes": ["O6–H26", "F8–H18", "O6–H18", "O11–H26"], "free_energy_at_25_C_kJ_per_mol": {"ωB97M-V": 48.3, "PBE0-D3(BJ)": 44.1, "r²SCAN-D4": 35.6, "LC-ωPBE-D3(BJ)": 46.7, "ωB97M-V in C-PCM": 56.5}, "energy_without_thermal_terms_by_ωB97M-V_kJ_per_mol": -5.8, "centre": "Ge2", "centre's_charge": 1.31, "centre's_neighbours": [{"atoms": "Ge2–Si5", "group": "SiH₃, which leaves", "length_ang": 2.393, "bond_order": 0.91, "charge": 0.49}, {"atoms": "Ge2–O1", "group": "OH", "length_ang": 1.81, "bond_order": 0.74, "charge": -0.82, "hydrogen_bonds_accepted": 1, "angle_from_the_leaving_atom": 114}, {"atoms": "Ge2–O3", "group": "OH", "length_ang": 1.826, "bond_order": 0.69, "charge": -0.8, "hydrogen_bonds_accepted": 2, "angle_from_the_leaving_atom": 121}, {"atoms": "Ge2–O4", "group": "OH", "length_ang": 1.808, "bond_order": 0.75, "charge": -0.88, "hydrogen_bonds_accepted": 0, "angle_from_the_leaving_atom": 115}], "other_changing_bonds": [{"atoms": "Si5–F8", "length_ang": 2.693, "bond_order": 0.05}, {"atoms": "O6–H18", "length_ang": 1.144, "bond_order": 0.49}, {"atoms": "O6–H26", "length_ang": 1.344, "bond_order": 0.31}, {"atoms": "F8–H18", "length_ang": 1.21, "bond_order": 0.35}, {"atoms": "O11–H26", "length_ang": 1.105, "bond_order": 0.53}]}, {"point": "intermediate 1", "what": "an intermediate with the bond whole", "molecules": "GeSiH₆O₃F⁻ + H₂O₂ + H₃O⁺ + 2 H₂O", "free_energy_at_25_C_kJ_per_mol": {"ωB97M-V": 4.6, "PBE0-D3(BJ)": 11.4, "r²SCAN-D4": 8.4, "LC-ωPBE-D3(BJ)": 21.7, "ωB97M-V in C-PCM": 13.5}, "energy_without_thermal_terms_by_ωB97M-V_kJ_per_mol": -44.4, "centre": "Ge2", "centre's_charge": 0.99, "centre's_neighbours": [{"atoms": "Ge2–Si5", "group": "SiH₃(F), which leaves", "length_ang": 2.805, "bond_order": 0.47, "charge": 0.86}, {"atoms": "Ge2–O1", "group": "OH", "length_ang": 1.865, "bond_order": 0.7, "charge": -0.92, "hydrogen_bonds_accepted": 0, "angle_from_the_leaving_atom": 133}, {"atoms": "Ge2–O3", "group": "OH", "length_ang": 1.919, "bond_order": 0.61, "charge": -0.85, "hydrogen_bonds_accepted": 1, "angle_from_the_leaving_atom": 104}, {"atoms": "Ge2–O4", "group": "OH", "length_ang": 1.867, "bond_order": 0.7, "charge": -0.92, "hydrogen_bonds_accepted": 0, "angle_from_the_leaving_atom": 126}], "imaginary_modes_counted_as_real_per_cm": ["5i"]}, {"point": "held point 1", "what": "No lower saddle was found for this part, in which Ge2–Si5 breaks. In its place this is the structure relaxed with Ge2–Si5 held apart, from which DFT falls to the bonded side when it's let go.", "force_left_on_that_bond_eV_per_ang": 0.14, "free_energy_at_25_C_kJ_per_mol": {"ωB97M-V": 15.1, "PBE0-D3(BJ)": 32.8, "r²SCAN-D4": 26.5, "LC-ωPBE-D3(BJ)": 42.1, "ωB97M-V in C-PCM": 29.1}, "energy_without_thermal_terms_by_ωB97M-V_kJ_per_mol": -25.2, "centre": "Ge2", "centre's_charge": 0.79, "centre's_neighbours": [{"atoms": "Ge2–Si5", "group": "SiH₃(F), which leaves", "length_ang": 3.905, "bond_order": 0.06, "charge": 1.07}, {"atoms": "Ge2–O1", "group": "OH", "length_ang": 1.905, "bond_order": 0.69, "charge": -0.94, "hydrogen_bonds_accepted": 0, "angle_from_the_leaving_atom": 143}, {"atoms": "Ge2–O3", "group": "OH", "length_ang": 1.962, "bond_order": 0.58, "charge": -0.85, "hydrogen_bonds_accepted": 1, "angle_from_the_leaving_atom": 81}, {"atoms": "Ge2–O4", "group": "OH", "length_ang": 1.881, "bond_order": 0.72, "charge": -0.93, "hydrogen_bonds_accepted": 0, "angle_from_the_leaving_atom": 122}], "other_imaginary_modes_counted_as_real_per_cm": ["43i"]}, {"point": "intermediate 2", "what": "an intermediate with the bond broken and nothing in its place", "molecules": "GeH₃O₃⁻ + SiH₃F + H₂O₂ + H₃O⁺ + 2 H₂O", "free_energy_at_25_C_kJ_per_mol": {"ωB97M-V": -0.5, "PBE0-D3(BJ)": 17.0, "r²SCAN-D4": 3.9, "LC-ωPBE-D3(BJ)": 31.3, "ωB97M-V in C-PCM": -1.3}, "energy_without_thermal_terms_by_ωB97M-V_kJ_per_mol": -62.6, "centre": "Ge2", "centre's_charge": 0.8, "centre's_neighbours": [{"atoms": "Ge2–Si5", "group": "SiH₃(F), which leaves", "length_ang": 6.401, "bond_order": 0, "charge": 1.07}, {"atoms": "Ge2–O1", "group": "OH", "length_ang": 1.893, "bond_order": 0.71, "charge": -0.94, "hydrogen_bonds_accepted": 0, "angle_from_the_leaving_atom": 82}, {"atoms": "Ge2–O3", "group": "OH", "length_ang": 1.932, "bond_order": 0.64, "charge": -0.85, "hydrogen_bonds_accepted": 1, "angle_from_the_leaving_atom": 73}, {"atoms": "Ge2–O4", "group": "OH", "length_ang": 1.963, "bond_order": 0.58, "charge": -0.81, "hydrogen_bonds_accepted": 2, "angle_from_the_leaving_atom": 19}]}, {"point": "saddle 2", "what": "Between the two ends of its descents, H13 moves from O10 to O4 and H24 moves from O11 to O10.", "unstable_mode_per_cm": "553i", "that_mode_mostly_changes": ["O11–H24", "O10–H24"], "free_energy_at_25_C_kJ_per_mol": {"ωB97M-V": -5.2, "PBE0-D3(BJ)": 11.1, "r²SCAN-D4": -2.8, "LC-ωPBE-D3(BJ)": 25.6, "ωB97M-V in C-PCM": -6.3}, "energy_without_thermal_terms_by_ωB97M-V_kJ_per_mol": -59.0, "note": "By ωB97M-V, with the thermal terms, it lies under a neighbouring minimum, and so is no barrier from that side.", "centre": "Ge2", "centre's_charge": 0.8, "centre's_neighbours": [{"atoms": "Ge2–Si5", "group": "SiH₃(F), which leaves", "length_ang": 6.412, "bond_order": 0, "charge": 1.07}, {"atoms": "Ge2–O1", "group": "OH", "length_ang": 1.888, "bond_order": 0.72, "charge": -0.93, "hydrogen_bonds_accepted": 0, "angle_from_the_leaving_atom": 83}, {"atoms": "Ge2–O3", "group": "OH", "length_ang": 1.92, "bond_order": 0.66, "charge": -0.85, "hydrogen_bonds_accepted": 1, "angle_from_the_leaving_atom": 74}, {"atoms": "Ge2–O4", "group": "OH", "length_ang": 1.99, "bond_order": 0.55, "charge": -0.79, "hydrogen_bonds_accepted": 2, "angle_from_the_leaving_atom": 18}], "other_changing_bonds": [{"atoms": "O4–H13", "length_ang": 1.485, "bond_order": 0.22}, {"atoms": "O10–H13", "length_ang": 1.045, "bond_order": 0.62}, {"atoms": "O10–H24", "length_ang": 1.185, "bond_order": 0.44}, {"atoms": "O11–H24", "length_ang": 1.232, "bond_order": 0.4}], "other_imaginary_modes_counted_as_real_per_cm": ["49i"]}, {"point": "intermediate 3", "what": "an intermediate with the bond broken and nothing in its place", "molecules": "GeH₄O₃ + SiH₃F + H₂O₂ + 3 H₂O", "free_energy_at_25_C_kJ_per_mol": {"ωB97M-V": -35.7, "PBE0-D3(BJ)": -12.2, "r²SCAN-D4": -16.6, "LC-ωPBE-D3(BJ)": -0.3, "ωB97M-V in C-PCM": -40.7}, "energy_without_thermal_terms_by_ωB97M-V_kJ_per_mol": -97.6, "centre": "Ge2", "centre's_charge": 0.85, "centre's_neighbours": [{"atoms": "Ge2–Si5", "group": "SiH₃(F), which leaves", "length_ang": 3.97, "bond_order": 0, "charge": 1.07}, {"atoms": "Ge2–O1", "group": "OH", "length_ang": 1.844, "bond_order": 0.81, "charge": -0.91, "hydrogen_bonds_accepted": 0, "angle_from_the_leaving_atom": 130}, {"atoms": "Ge2–O3", "group": "OH₂", "length_ang": 2.173, "bond_order": 0.37, "charge": -0.66, "hydrogen_bonds_accepted": 0, "angle_from_the_leaving_atom": 37}, {"atoms": "Ge2–O4", "group": "OH", "length_ang": 1.901, "bond_order": 0.69, "charge": -0.85, "hydrogen_bonds_accepted": 1, "angle_from_the_leaving_atom": 88}]}, {"point": "saddle 3", "what": "Between the two ends of its descents, Ge2–O7 forms, O6–O7 breaks, H12 moves from O1 to O11 and H19 moves from O11 to O6.", "unstable_mode_per_cm": "491i", "that_mode_mostly_changes": ["O6–O7", "Ge2–O7"], "free_energy_at_25_C_kJ_per_mol": {"ωB97M-V": 48.9, "PBE0-D3(BJ)": 56.1, "r²SCAN-D4": 15.8, "LC-ωPBE-D3(BJ)": 101.0, "ωB97M-V in C-PCM": 48.3}, "energy_without_thermal_terms_by_ωB97M-V_kJ_per_mol": 0.9, "centre": "Ge2", "centre's_charge": 0.96, "centre's_neighbours": [{"atoms": "Ge2–Si5", "group": "SiH₃(F), which leaves", "length_ang": 4.818, "bond_order": 0, "charge": 1.09}, {"atoms": "Ge2–O1", "group": "OH₂", "length_ang": 2.117, "bond_order": 0.39, "charge": -0.69, "hydrogen_bonds_accepted": 0, "angle_from_the_leaving_atom": 94}, {"atoms": "Ge2–O3", "group": "OH", "length_ang": 1.861, "bond_order": 0.71, "charge": -0.91, "hydrogen_bonds_accepted": 0, "angle_from_the_leaving_atom": 151}, {"atoms": "Ge2–O4", "group": "OH", "length_ang": 1.846, "bond_order": 0.74, "charge": -0.91, "hydrogen_bonds_accepted": 0, "angle_from_the_leaving_atom": 60}, {"atoms": "Ge2–O7", "group": "OH(O)", "length_ang": 2.319, "bond_order": 0.34, "charge": -0.43, "hydrogen_bonds_accepted": 0, "angle_from_the_leaving_atom": 51}], "other_changing_bonds": [{"atoms": "O6–O7", "length_ang": 1.669, "bond_order": 0.76}]}, {"point": "the products' complex", "molecules": "GeSiH₆O₄ + HF + 4 H₂O", "free_energy_at_25_C_kJ_per_mol": {"ωB97M-V": -430.8, "PBE0-D3(BJ)": -418.1, "r²SCAN-D4": -429.2, "LC-ωPBE-D3(BJ)": -429.0, "ωB97M-V in C-PCM": -436.1}, "energy_without_thermal_terms_by_ωB97M-V_kJ_per_mol": -492.1, "centre": "Ge2", "centre's_charge": 1.79, "centre's_neighbours": [{"atoms": "Ge2–Si5", "group": "SiH₃(O), which leaves", "length_ang": 3.159, "bond_order": 0, "charge": 1.01}, {"atoms": "Ge2–O1", "group": "OH", "length_ang": 1.759, "bond_order": 0.82, "charge": -0.88, "hydrogen_bonds_accepted": 0}, {"atoms": "Ge2–O3", "group": "OH", "length_ang": 1.763, "bond_order": 0.8, "charge": -0.89, "hydrogen_bonds_accepted": 0}, {"atoms": "Ge2–O4", "group": "OH", "length_ang": 1.77, "bond_order": 0.79, "charge": -0.87, "hydrogen_bonds_accepted": 0}, {"atoms": "Ge2–O6", "group": "O(Si)", "length_ang": 1.791, "bond_order": 0.68, "charge": -0.97, "hydrogen_bonds_accepted": 1}]}], "barrier": {"at_25_C_kJ_per_mol": {"ωB97M-V": 84.6, "PBE0-D3(BJ)": 68.4, "r²SCAN-D4": 35.6, "LC-ωPBE-D3(BJ)": 101.3, "ωB97M-V in C-PCM": 89.0}, "range_over_the_methods_kJ_per_mol": 65.7, "that_range_as_percent_of_ωB97M-V's_barrier": 78, "by_ωB97M-V_it_runs": "from intermediate 3 to saddle 3", "its_parts_by_ωB97M-V_kJ_per_mol": {"energy_in_a_vacuum": 86.2, "the_continuum": 12.2, "zero_point_energy": -11.3, "thermal_enthalpy": 1.7, "minus_T_times_entropy": -4.2}, "the_same_rise_by_the_structures'_B3LYP-D4_kJ_per_mol": 71.3}, "rates": [{"celsius": 25, "barrier_by_ωB97M-V_kJ_per_mol": 84.6, "log10_of_the_rate_per_second_with_1_mol_per_L_of_etchant_with_its_parts_together": {"ωB97M-V": -2.0, "PBE0-D3(BJ)": 0.8, "r²SCAN-D4": 6.6, "LC-ωPBE-D3(BJ)": -5.0, "ωB97M-V in C-PCM": -2.8}}, {"celsius": 80, "barrier_by_ωB97M-V_kJ_per_mol": 83.9, "log10_of_the_rate_per_second_with_1_mol_per_L_of_etchant_with_its_parts_together": {"ωB97M-V": 0.5, "PBE0-D3(BJ)": 2.9, "r²SCAN-D4": 6.0, "LC-ωPBE-D3(BJ)": -3.3, "ωB97M-V in C-PCM": -0.2}}], "another_path": {"mechanism": "oxidation in several steps", "points": ["the reactants' complex", "saddle 1", "intermediate 1", "held point 1", "intermediate 2", "saddle 2", "intermediate 3", {"point": "held point 2", "what": "No lower saddle was found for this part, in which Si5–O9 forms. In its place this is the structure relaxed with Si5–O9 held apart, from which DFT falls to the bonded side when it's let go.", "force_left_on_that_bond_eV_per_ang": 0.06, "free_energy_at_25_C_kJ_per_mol": {"ωB97M-V": -28.2, "PBE0-D3(BJ)": -2.0, "r²SCAN-D4": -8.2, "LC-ωPBE-D3(BJ)": 7.1, "ωB97M-V in C-PCM": -32.6}, "energy_without_thermal_terms_by_ωB97M-V_kJ_per_mol": -83.3, "centre": "Ge2", "centre's_charge": 0.86, "centre's_neighbours": [{"atoms": "Ge2–Si5", "group": "SiH₃(F), which leaves", "length_ang": 3.958, "bond_order": 0, "charge": 1.09}, {"atoms": "Ge2–O1", "group": "OH", "length_ang": 1.87, "bond_order": 0.74, "charge": -0.85, "hydrogen_bonds_accepted": 1, "angle_from_the_leaving_atom": 71}, {"atoms": "Ge2–O3", "group": "OH₂", "length_ang": 2.187, "bond_order": 0.38, "charge": -0.69, "hydrogen_bonds_accepted": 0, "angle_from_the_leaving_atom": 138}, {"atoms": "Ge2–O4", "group": "OH", "length_ang": 1.876, "bond_order": 0.72, "charge": -0.83, "hydrogen_bonds_accepted": 1, "angle_from_the_leaving_atom": 55}], "other_changing_bonds": [{"atoms": "Si5–O9", "length_ang": 3.368, "bond_order": 0.03}]}, {"point": "intermediate 4", "what": "an intermediate with the bond broken and nothing in its place", "molecules": "GeH₄O₃ + SiH₅OF + H₂O₂ + 2 H₂O", "free_energy_at_25_C_kJ_per_mol": {"ωB97M-V": -30.2, "PBE0-D3(BJ)": -6.5, "r²SCAN-D4": -11.6, "LC-ωPBE-D3(BJ)": 4.4, "ωB97M-V in C-PCM": -33.6}, "energy_without_thermal_terms_by_ωB97M-V_kJ_per_mol": -97.9, "centre": "Ge2", "centre's_charge": 0.89, "centre's_neighbours": [{"atoms": "Ge2–Si5", "group": "SiH₃(F)(O), which leaves", "length_ang": 4.49, "bond_order": 0, "charge": 1.06}, {"atoms": "Ge2–O1", "group": "OH", "length_ang": 1.877, "bond_order": 0.73, "charge": -0.84, "hydrogen_bonds_accepted": 1, "angle_from_the_leaving_atom": 61}, {"atoms": "Ge2–O3", "group": "OH", "length_ang": 1.919, "bond_order": 0.66, "charge": -0.81, "hydrogen_bonds_accepted": 2, "angle_from_the_leaving_atom": 135}, {"atoms": "Ge2–O4", "group": "OH₂", "length_ang": 2.108, "bond_order": 0.43, "charge": -0.68, "hydrogen_bonds_accepted": 0, "angle_from_the_leaving_atom": 59}]}, {"point": "saddle 4", "what": "Between the two ends of its descents, Ge2–O7 forms, O6–O7 breaks, H12 moves from O1 to O11 and H19 moves from O11 to O6.", "unstable_mode_per_cm": "500i", "that_mode_mostly_changes": ["O6–O7", "Ge2–O7"], "free_energy_at_25_C_kJ_per_mol": {"ωB97M-V": 53.4, "PBE0-D3(BJ)": 60.5, "r²SCAN-D4": 20.4, "LC-ωPBE-D3(BJ)": 104.7, "ωB97M-V in C-PCM": 49.0}, "energy_without_thermal_terms_by_ωB97M-V_kJ_per_mol": -1.4, "centre": "Ge2", "centre's_charge": 0.98, "centre's_neighbours": [{"atoms": "Ge2–Si5", "group": "SiH₃(F)(O), which leaves", "length_ang": 4.183, "bond_order": 0, "charge": 1.04}, {"atoms": "Ge2–O1", "group": "OH₂", "length_ang": 2.101, "bond_order": 0.4, "charge": -0.69, "hydrogen_bonds_accepted": 0, "angle_from_the_leaving_atom": 95}, {"atoms": "Ge2–O3", "group": "OH", "length_ang": 1.853, "bond_order": 0.72, "charge": -0.91, "hydrogen_bonds_accepted": 0, "angle_from_the_leaving_atom": 157}, {"atoms": "Ge2–O4", "group": "OH", "length_ang": 1.844, "bond_order": 0.75, "charge": -0.91, "hydrogen_bonds_accepted": 0, "angle_from_the_leaving_atom": 66}, {"atoms": "Ge2–O7", "group": "OH(O)", "length_ang": 2.354, "bond_order": 0.32, "charge": -0.43, "hydrogen_bonds_accepted": 0, "angle_from_the_leaving_atom": 56}], "other_changing_bonds": [{"atoms": "O6–O7", "length_ang": 1.681, "bond_order": 0.74}]}, "the products' complex"], "barrier_at_25_C_kJ_per_mol": {"ωB97M-V": 89.1, "PBE0-D3(BJ)": 72.7, "r²SCAN-D4": 38.4, "LC-ωPBE-D3(BJ)": 105.0, "ωB97M-V in C-PCM": 89.7}}, "other_minima": [{"point": "intermediate 5", "what": "an intermediate with the bond broken and nothing in its place", "molecules": "GeH₅O₃⁺ + SiH₄O + H₂O₂ + F⁻ + 2 H₂O", "free_energy_at_25_C_kJ_per_mol": {"ωB97M-V": -25.1, "PBE0-D3(BJ)": -10.8, "r²SCAN-D4": -17.7, "LC-ωPBE-D3(BJ)": 5.7, "ωB97M-V in C-PCM": -28.5}, "energy_without_thermal_terms_by_ωB97M-V_kJ_per_mol": -86.6, "centre": "Ge2", "centre's_charge": 0.9, "centre's_neighbours": [{"atoms": "Ge2–Si5", "group": "SiH₃(O), which leaves", "length_ang": 5.533, "bond_order": 0, "charge": 1.03}, {"atoms": "Ge2–O1", "group": "OH₂", "length_ang": 1.976, "bond_order": 0.56, "charge": -0.72, "hydrogen_bonds_accepted": 0, "angle_from_the_leaving_atom": 25}, {"atoms": "Ge2–O3", "group": "OH", "length_ang": 1.878, "bond_order": 0.73, "charge": -0.83, "hydrogen_bonds_accepted": 1, "angle_from_the_leaving_atom": 68}, {"atoms": "Ge2–O4", "group": "OH₂", "length_ang": 2.044, "bond_order": 0.49, "charge": -0.7, "hydrogen_bonds_accepted": 0, "angle_from_the_leaving_atom": 82}]}, {"point": "intermediate 6", "what": "an intermediate with the bond broken and nothing in its place", "molecules": "GeH₄O₃ + SiH₄O₂ + HF + 3 H₂O", "free_energy_at_25_C_kJ_per_mol": {"ωB97M-V": -22.8, "PBE0-D3(BJ)": -9.0, "r²SCAN-D4": -18.0, "LC-ωPBE-D3(BJ)": 9.3, "ωB97M-V in C-PCM": -31.5}, "energy_without_thermal_terms_by_ωB97M-V_kJ_per_mol": -76.8, "centre": "Ge2", "centre's_charge": 0.86, "centre's_neighbours": [{"atoms": "Ge2–Si5", "group": "SiH₃(O), which leaves", "length_ang": 5.243, "bond_order": 0, "charge": 1.02}, {"atoms": "Ge2–O1", "group": "OH", "length_ang": 1.89, "bond_order": 0.71, "charge": -0.84, "hydrogen_bonds_accepted": 1, "angle_from_the_leaving_atom": 97}, {"atoms": "Ge2–O3", "group": "OH", "length_ang": 1.881, "bond_order": 0.72, "charge": -0.84, "hydrogen_bonds_accepted": 1, "angle_from_the_leaving_atom": 45}, {"atoms": "Ge2–O4", "group": "OH₂", "length_ang": 2.13, "bond_order": 0.41, "charge": -0.7, "hydrogen_bonds_accepted": 0, "angle_from_the_leaving_atom": 45}]}], "ways_into_side_wells": [{"from": "intermediate 4", "to": "intermediate 5", "point": "saddle 5", "what": "Between the two ends of its descents, Si5–F8 breaks and H22 moves from O9 to O1.", "unstable_mode_per_cm": "61i", "that_mode_mostly_changes": ["Si5–F8"], "free_energy_at_25_C_kJ_per_mol": {"ωB97M-V": 42.0, "PBE0-D3(BJ)": 60.2, "r²SCAN-D4": 58.3, "LC-ωPBE-D3(BJ)": 72.4, "ωB97M-V in C-PCM": 52.2}, "energy_without_thermal_terms_by_ωB97M-V_kJ_per_mol": -18.8, "centre": "Ge2", "centre's_charge": 0.96, "centre's_neighbours": [{"atoms": "Ge2–Si5", "group": "SiH₃(O), which leaves", "length_ang": 4.607, "bond_order": 0, "charge": 1.02}, {"atoms": "Ge2–O1", "group": "OH₂", "length_ang": 2.009, "bond_order": 0.52, "charge": -0.67, "hydrogen_bonds_accepted": 0, "angle_from_the_leaving_atom": 55}, {"atoms": "Ge2–O3", "group": "OH", "length_ang": 1.861, "bond_order": 0.77, "charge": -0.83, "hydrogen_bonds_accepted": 1, "angle_from_the_leaving_atom": 130}, {"atoms": "Ge2–O4", "group": "OH₂", "length_ang": 2.097, "bond_order": 0.44, "charge": -0.68, "hydrogen_bonds_accepted": 0, "angle_from_the_leaving_atom": 58}], "other_changing_bonds": [{"atoms": "Si5–F8", "length_ang": 3.452, "bond_order": 0}]}], "net_reaction": {"about": "That bond's reaction with the neutral reagent, between separate molecules in the continuum with no explicit water, each at 1 mol/L but for water, which is pure. The path's own products may differ from these, as by taking up water. Against eight measured equilibria, ωB97M-V's net reactions are 28 kJ/mol (109%) too favourable for the four in which HF replaces a borate's OH, and 6 (47%) off on average for the rest.", "smiles": "OO + [OH][Ge]([OH])([OH])[SiH3] >> O + [OH][Ge]([OH])([OH])[O][SiH3]", "free_energy_at_25_C_kJ_per_mol": {"ωB97M-V": -444.8, "PBE0-D3(BJ)": -425.0, "r²SCAN-D4": -436.9, "LC-ωPBE-D3(BJ)": -441.3, "CCSD(T)": -454.4, "ωB97M-V in C-PCM": -447.8}, "energy_without_thermal_terms_by_ωB97M-V_kJ_per_mol": -458.2}, "other_saddles_or_held_points": {"about": "These are the structures' own B3LYP-D4 energies, with no thermal terms, above the reactants' complex. None is on the paths above.", "list": [{"between": ["intermediate 3", "an intermediate with the bond broken and nothing in its place"], "is_a_saddle": true, "energy_kJ_per_mol": -20.7, "changing_bonds_ang": ["O–H 1.19", "Si–O 2.23", "O–H 1.23"]}, {"between": ["intermediate 6", "an intermediate with the bond broken and nothing in its place"], "is_a_saddle": false, "energy_kJ_per_mol": -7.4, "changing_bonds_ang": ["Si–F 3.28"]}, {"between": ["an adduct", "an adduct"], "is_a_saddle": true, "energy_kJ_per_mol": 24.4, "changing_bonds_ang": ["O–H 1.23", "O–H 1.18", "O–H 1.26", "O–H 1.16"]}, {"between": ["the products' complex", "intermediate 6"], "is_a_saddle": true, "energy_kJ_per_mol": 34.7, "changing_bonds_ang": ["Ge–O 2.39", "O–O 1.63", "O–H 1.38", "F–H 1.03"]}, {"between": ["the products' complex", "an intermediate with the bond broken and nothing in its place"], "is_a_saddle": true, "energy_kJ_per_mol": 39.9, "changing_bonds_ang": ["Ge–O 2.15", "O–O 1.69"]}, {"between": ["intermediate 1", "an adduct"], "is_a_saddle": true, "energy_kJ_per_mol": 44.6, "changing_bonds_ang": ["Ge–F 2.66", "Si–F 2.41"]}, {"between": ["the reactants' complex", "an adduct"], "is_a_saddle": true, "energy_kJ_per_mol": 47.7, "changing_bonds_ang": ["Ge–F 2.18", "O–H 1.16", "O–H 1.09", "F–H 1.30", "O–H 1.26"]}, {"between": ["the reactants' complex", "an adduct"], "is_a_saddle": true, "energy_kJ_per_mol": 50.2, "changing_bonds_ang": ["O–H 1.53", "Ge–F 2.74", "O–H 1.03"]}]}, "starts_in_the_search": 13527, "series": ["Ge–SiH₃, with OH or SiH₃ on the centre, in which what changes is the number of SiH₃ groups on the centre", "Ge–SiH₃, with H or OH on the centre, in which what changes is the number of OH groups on the centre", "Ge–SiH₃, with OH or F on the centre, in which what changes is the number of F groups on the centre", "M(OH)₃–M′H₃, in which what changes is the elements M and M′", "Ge(OH)₃–SiH₃ with each etchant"], "structures_ang": {"the separate cluster": ["O -1.385 -1.308 1.090", "Ge -0.523 0.125 0.419", "O -1.978 1.059 -0.066", "O 0.119 1.086 1.810", "Si 1.091 -0.348 -1.293", "H -0.780 -2.038 1.298", "H -1.753 1.912 -0.469", "H 1.022 0.824 2.055", "H 0.416 -1.147 -2.342", "H 2.199 -1.111 -0.672", "H 1.572 0.945 -1.831"], "the reactants' complex": ["O -1.155 1.103 0.342", "Ge 0.421 1.015 -0.563", "O 1.723 1.054 0.682", "O 0.600 -0.674 -1.138", "Si 0.469 2.711 -2.255", "O 2.352 -0.780 2.566", "O 1.127 -1.504 2.793", "F -3.116 0.289 -0.819", "O 0.886 -2.809 0.512", "O -1.605 -1.159 -2.660", "O -0.985 0.234 2.830", "H -1.108 0.748 1.284", "H 1.915 1.952 0.999", "H -0.157 -0.917 -1.737", "H -0.745 2.528 -3.083", "H 1.701 2.511 -3.050", "H 0.469 4.027 -1.578", "H 2.091 -0.094 1.894", "H -2.264 -0.725 -2.080", "H -2.306 0.639 -0.310", "H 0.809 -2.039 -0.108", "H 1.044 -2.070 1.965", "H 1.700 -3.266 0.251", "H -1.874 -2.090 -2.694", "H -1.762 -0.275 3.108", "H -0.233 -0.409 2.850"], "saddle 1": ["O 1.361 -0.135 0.405", "Ge 0.393 1.385 0.232", "O -1.299 0.702 0.169", "O 0.326 2.104 1.890", "Si 1.192 2.848 -1.485", "O 0.389 -1.660 -2.326", "O 1.645 -1.866 -1.642", "F 0.284 0.651 -2.750", "O -1.731 -0.555 2.678", "O -0.683 -2.836 1.623", "O -1.392 -1.815 -0.659", "H 1.082 -0.656 1.178", "H -1.969 1.331 -0.148", "H 1.073 2.700 2.064", "H 0.080 3.275 -2.355", "H 1.663 4.030 -0.713", "H 2.350 2.252 -2.176", "H 0.356 -0.542 -2.561", "H 1.579 -1.241 -0.868", "H -1.464 -0.853 -0.383", "H -1.210 -0.057 3.326", "H -1.669 -0.028 1.852", "H 0.279 -2.876 1.739", "H -0.981 -2.047 2.145", "H -1.071 -2.295 0.179", "H -0.584 -1.815 -1.412"], "intermediate 1": ["O 1.663 -0.756 3.812", "Ge 0.349 -0.285 2.576", "O 1.312 1.114 1.683", "O -0.513 0.764 3.857", "Si -0.914 -1.696 0.507", "O 0.133 2.285 -0.234", "O -1.223 2.429 0.224", "F -1.666 -2.427 -0.843", "O -1.945 -0.503 -2.808", "O 0.188 0.865 -2.372", "O 2.198 -0.727 -2.094", "H 2.217 -1.470 3.460", "H 1.689 1.755 2.308", "H -1.352 1.099 3.505", "H -1.404 -2.599 1.564", "H 0.489 -1.850 0.075", "H -1.541 -0.368 0.381", "H 0.610 1.816 0.559", "H -1.258 3.369 0.475", "H 0.968 0.214 -2.271", "H -1.948 -0.854 -3.713", "H -1.939 -1.289 -2.223", "H 0.116 1.408 -1.503", "H 1.992 -1.447 -1.475", "H -0.669 0.323 -2.529", "H 2.448 -1.170 -2.921"], "held point 1": ["O 2.661 1.451 -4.075", "Ge 1.959 1.730 -2.326", "O 1.437 -0.150 -2.113", "O 3.589 1.424 -1.439", "Si -1.377 2.239 -0.363", "O 1.059 -1.117 0.185", "O 1.792 -0.286 1.098", "F -2.676 2.105 0.634", "O -1.532 -3.799 2.011", "O -1.344 -1.434 0.993", "O -2.046 0.263 2.796", "H 2.186 2.013 -4.707", "H 0.622 -0.321 -2.612", "H 4.040 0.634 -1.778", "H -1.374 3.627 -0.866", "H -0.198 1.945 0.473", "H -1.568 1.247 -1.437", "H 1.217 -0.689 -0.760", "H 1.207 0.484 1.227", "H -1.305 0.611 3.319", "H -1.910 -4.435 1.382", "H -0.669 -4.173 2.255", "H -0.382 -1.274 0.667", "H -1.400 -2.373 1.388", "H -1.580 -0.757 1.723", "H -2.409 1.034 2.326"], "intermediate 2": ["O -0.645 -1.221 -3.985", "Ge -1.589 -2.040 -2.564", "O -2.422 -0.369 -2.064", "O -0.132 -1.667 -1.302", "Si 2.692 1.152 0.966", "O -0.905 1.353 -0.931", "O 0.374 0.916 -1.439", "F 3.684 0.961 -0.336", "O 0.935 1.462 2.967", "O -0.874 -1.797 1.226", "O -1.125 0.687 1.525", "H -1.574 0.721 -1.399", "H -0.599 -1.821 0.257", "H 0.614 -2.268 -1.456", "H 1.902 -0.088 1.011", "H 1.941 2.385 0.682", "H 3.620 1.289 2.107", "H -1.720 -2.269 1.272", "H -3.220 -0.535 -1.538", "H -0.838 -1.691 -4.811", "H 0.901 2.363 3.328", "H 1.081 0.885 3.735", "H 0.307 -0.088 -1.366", "H -1.050 -0.356 1.466", "H -0.360 1.019 2.092", "H -0.998 1.018 0.556"], "saddle 2": ["O -0.700 -1.248 -3.976", "Ge -1.621 -2.056 -2.539", "O -2.452 -0.386 -2.084", "O -0.155 -1.649 -1.257", "Si 2.669 1.154 0.983", "O -0.924 1.402 -1.005", "O 0.351 0.951 -1.515", "F 3.643 0.987 -0.337", "O 0.993 1.424 3.013", "O -0.867 -1.683 1.167", "O -1.154 0.686 1.540", "H -1.586 0.762 -1.448", "H -0.575 -1.728 0.165", "H 0.593 -2.253 -1.392", "H 1.883 -0.090 1.010", "H 1.911 2.388 0.721", "H 3.620 1.273 2.106", "H -1.720 -2.142 1.235", "H -3.241 -0.540 -1.541", "H -0.659 -1.869 -4.720", "H 0.994 2.310 3.410", "H 1.157 0.816 3.753", "H 0.295 -0.043 -1.393", "H -1.028 -0.531 1.394", "H -0.398 1.011 2.096", "H -1.027 1.051 0.613"], "intermediate 3": ["O 0.372 1.283 2.162", "Ge 1.183 2.005 0.671", "O 0.202 0.612 -0.678", "O 2.677 0.829 0.689", "Si 0.727 1.092 -3.165", "O 1.012 -1.848 0.021", "O 2.412 -1.760 0.357", "F 1.059 1.411 -4.752", "O -2.455 0.723 -0.290", "O -0.151 -1.535 2.363", "O -2.758 -1.152 1.766", "H 0.353 0.307 2.239", "H -0.788 0.643 -0.565", "H 3.361 1.144 0.076", "H 0.002 -0.191 -3.216", "H 2.060 1.022 -2.539", "H -0.089 2.245 -2.747", "H 0.481 -0.327 -0.470", "H 2.546 -0.767 0.487", "H -2.712 -0.513 1.019", "H -2.987 0.562 -1.087", "H -2.715 1.609 0.011", "H 0.569 -1.859 0.921", "H -0.027 -2.136 3.112", "H -1.132 -1.469 2.211", "H -3.205 -1.932 1.403"], "saddle 3": ["O 2.536 1.248 1.114", "Ge 2.092 -0.821 1.078", "O 3.655 -1.199 2.015", "O 1.109 -0.760 2.639", "Si -2.668 -0.099 0.903", "O -0.195 0.894 -1.633", "O 0.788 -0.065 -0.685", "F -1.527 0.292 2.009", "O -0.210 -2.404 -1.639", "O -1.965 -0.758 -2.975", "O 0.413 2.649 0.411", "H 1.745 1.830 0.874", "H 4.366 -1.453 1.406", "H 0.456 -0.956 -1.012", "H -3.933 -0.257 1.650", "H -2.243 -1.363 0.274", "H -2.739 1.015 -0.061", "H -2.868 -0.668 -2.637", "H 0.099 2.132 -0.371", "H -0.958 -1.999 -2.138", "H -0.628 -2.884 -0.907", "H 0.455 1.114 -2.324", "H 0.191 -0.498 2.456", "H 2.857 1.550 1.981", "H -1.437 -0.075 -2.497", "H 0.610 3.535 0.071"], "the products' complex": ["O -0.808 2.542 -0.309", "Ge -1.682 1.149 -0.934", "O -2.911 0.447 0.117", "O -2.629 1.658 -2.341", "Si -0.682 -1.718 -1.805", "O -0.497 -0.117 -1.382", "O 0.387 -0.516 2.558", "F -1.911 -0.916 2.174", "O 2.147 0.314 -0.634", "O 2.117 -1.896 1.028", "O 1.162 1.809 1.399", "H -0.111 2.313 0.361", "H -2.531 -0.044 0.888", "H -2.109 2.174 -2.978", "H -1.772 -1.855 -2.800", "H 0.607 -2.153 -2.388", "H -0.999 -2.531 -0.608", "H 1.254 0.265 -1.043", "H 0.629 0.394 2.243", "H -0.859 -0.739 2.334", "H 2.760 0.551 -1.347", "H 2.233 -1.201 0.340", "H 1.800 -2.680 0.553", "H 0.969 -1.122 2.021", "H 1.703 2.479 1.844", "H 1.733 1.393 0.708"], "held point 2": ["O -0.723 0.160 -2.372", "Ge -1.158 1.208 -0.886", "O 0.652 2.393 -1.207", "O -0.233 0.075 0.289", "Si -2.099 -2.564 -0.139", "O 2.729 0.961 -0.321", "O 2.256 -0.402 -0.317", "F -1.669 -2.725 1.431", "O -2.614 -1.598 -3.324", "O 0.097 1.092 2.895", "O 2.765 1.541 2.265", "H 1.468 1.909 -0.882", "H -0.401 1.897 3.112", "H -0.220 0.422 1.207", "H -2.854 -1.304 -0.255", "H -2.962 -3.727 -0.441", "H -0.861 -2.598 -0.935", "H -0.084 0.480 3.626", "H 0.630 3.238 -0.727", "H 0.074 -0.377 -2.229", "H -2.107 -2.321 -3.722", "H -1.930 -0.967 -2.990", "H 1.275 -0.287 -0.094", "H 1.840 1.372 2.562", "H 3.316 0.949 2.799", "H 2.814 1.175 0.658"], "intermediate 4": ["O -0.472 0.361 -2.099", "Ge -0.859 1.593 -0.736", "O 0.971 2.092 -0.442", "O -0.530 0.098 0.713", "Si -3.126 -2.280 -0.863", "O 2.564 -0.040 -0.556", "O 1.956 -0.789 0.515", "F -3.798 -2.904 0.555", "O -2.311 -1.419 -2.730", "O 3.092 0.375 2.590", "O 1.664 2.639 2.141", "H 2.029 0.809 -0.563", "H 2.422 -0.432 1.335", "H -0.674 0.402 1.626", "H -3.416 -0.853 -0.629", "H -3.958 -3.016 -1.836", "H -1.740 -2.746 -0.664", "H 2.859 -0.019 3.444", "H 1.217 2.858 -0.987", "H 0.423 -0.015 -2.044", "H -1.916 -2.075 -3.327", "H -1.581 -0.756 -2.529", "H 0.402 -0.286 0.680", "H 2.570 1.219 2.534", "H 1.362 2.470 1.211", "H 0.849 2.714 2.660"], "saddle 4": ["O 1.740 1.010 1.765", "Ge 1.559 -1.071 1.547", "O 3.101 -1.342 2.537", "O 0.489 -1.268 3.036", "Si -2.547 -1.034 0.747", "O -0.200 0.499 -1.676", "O 0.635 -0.363 -0.498", "F -2.343 -1.552 2.356", "O 1.582 0.192 -3.724", "O -2.678 -0.419 -1.356", "O 0.181 2.442 0.205", "H 1.127 1.575 1.189", "H 3.881 -1.355 1.961", "H 0.400 -1.263 -0.799", "H -4.006 -1.210 0.626", "H -1.678 -2.049 0.126", "H -2.048 0.339 0.942", "H -3.295 0.312 -1.521", "H 0.024 1.854 -0.577", "H 2.373 0.743 -3.612", "H 1.223 0.455 -4.586", "H 0.437 0.410 -2.433", "H -0.454 -1.377 2.820", "H 1.641 1.317 2.682", "H -1.777 -0.072 -1.611", "H 0.631 3.226 -0.146"], "intermediate 5": ["O 0.260 -1.347 1.057", "Ge -0.580 -2.497 -0.314", "O 0.500 -1.757 -1.661", "O -2.033 -1.096 -0.636", "Si 2.211 1.935 1.471", "O 1.880 1.101 -2.298", "O 0.724 0.510 -2.915", "F -1.171 -0.908 2.912", "O 1.374 1.023 0.356", "O -1.155 1.363 -0.967", "O -3.401 -0.929 1.601", "H 2.631 0.660 -2.736", "H 0.795 -2.453 -2.270", "H -2.643 -1.054 0.169", "H 1.534 1.702 2.764", "H 3.628 1.500 1.544", "H 2.159 3.372 1.109", "H -0.645 1.258 -1.797", "H -0.378 -1.133 1.921", "H 1.672 1.016 -0.590", "H 0.659 -0.492 0.745", "H -1.702 -0.148 -0.777", "H 0.624 -0.371 -2.420", "H -0.449 1.411 -0.291", "H -3.902 -1.728 1.827", "H -2.593 -0.939 2.193"], "intermediate 6": ["O 0.785 -2.625 0.007", "Ge 0.166 -1.864 -1.608", "O -1.417 -1.323 -0.747", "O 1.041 0.033 -1.192", "Si -1.584 2.634 0.441", "O -1.309 0.240 1.254", "O -0.532 1.321 0.664", "F 2.777 -0.092 2.403", "O 0.743 -1.285 2.253", "O -3.203 -0.118 -2.501", "O 3.488 -0.109 -0.192", "H 0.793 -1.840 1.410", "H -2.052 -0.932 -1.393", "H 0.523 0.545 -0.524", "H -0.688 3.661 -0.131", "H -2.141 3.043 1.748", "H -2.665 2.255 -0.495", "H -1.392 -0.413 0.452", "H -0.006 -0.667 2.073", "H 1.598 -3.134 -0.139", "H 1.833 -0.625 2.343", "H 1.984 -0.011 -0.845", "H -3.230 0.821 -2.253", "H -2.866 -0.117 -3.411", "H 4.034 0.665 -0.397", "H 3.322 -0.062 0.779"], "saddle 5": ["O 1.557 1.717 -0.083", "Ge 0.289 2.597 1.202", "O 1.435 2.046 2.560", "O -0.794 0.802 1.234", "Si -0.949 0.424 -2.668", "O 2.512 -0.535 1.041", "O 2.595 -0.335 2.465", "F -3.311 -1.889 -1.672", "O 0.435 1.355 -2.459", "O -2.103 -2.867 0.217", "O 0.102 -1.467 0.267", "H 1.680 -1.063 0.930", "H 2.163 0.563 2.582", "H -0.399 -0.042 0.834", "H -1.811 0.802 -1.536", "H -1.584 0.747 -3.967", "H -0.574 -1.007 -2.634", "H -2.648 -2.734 1.007", "H 1.283 2.514 3.397", "H 1.977 0.874 0.262", "H 1.107 1.350 -3.161", "H 1.175 1.545 -0.995", "H -1.122 0.565 2.119", "H -2.640 -2.445 -0.579", "H 0.350 -1.471 -0.671", "H -0.727 -2.049 0.311"]}, "run_times": ["search by a learned potential (OrbMol-v2) plus a model of solvation, 3 runs (26 atoms): 378 to 1,133 s each on 32 vCPUs (AMD EPYC).", "convergence of saddles, with the descents to their ends, by B3LYP-D4 in C-PCM water, in PySCF, 15 runs (26 atoms): 205 to 2,058 s each on 8 vCPUs (AMD EPYC, Intel Xeon).", "relaxation of the lowest candidates by B3LYP-D4 in C-PCM water, in PySCF, 11 runs (26 atoms): 164 to 885 s each on 8 vCPUs (AMD EPYC, Intel Xeon).", "vibrations by B3LYP-D4 in C-PCM water, in PySCF, 16 runs (26 atoms): 892 to 1,816 s each on 16 vCPUs (AMD EPYC, Intel Xeon).", "def2-TZVPD single points in PySCF, in four functionals in SMD water, and in ωB97M-V also in C-PCM and a vacuum, 25 runs (3 to 26 atoms): 18 to 1,744 s each on 4 vCPUs (AMD EPYC).", "search by a learned potential (OrbMol-v2) plus a model of solvation, 4 runs (11 to 15 atoms): 72 to 381 s each on 16 vCPUs (AMD EPYC).", "relaxation of the lowest candidates by B3LYP-D4 in C-PCM water, in PySCF, 6 runs (3 to 15 atoms): 17 to 307 s each on 4 vCPUs (AMD EPYC, Intel Xeon).", "vibrations by B3LYP-D4 in C-PCM water, in PySCF, 6 runs (3 to 15 atoms): 7 to 336 s each on 4 vCPUs (AMD EPYC).", "search by a learned potential (OrbMol-v2) plus a model of solvation, 2 runs (3 to 4 atoms): 10 to 60 s each on 4 vCPUs (AMD EPYC)."]}